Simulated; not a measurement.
{"formula": "Sm3WO6(BO3)", "space_group": "P6_3", "property": "second-order optical susceptibility", "method": {"name": "r²SCAN perturbation theory to third order, for the electrons at low frequency with the ions held", "program": "Our DFT code, with our own scripts for the figures over directions", "known_error": "In our tests on 17 crystals with gaps over 1.5 eV in r²SCAN, a main entry was typically 15% from the one measured with infrared light and at worst 3 times it, in NaNO₂, and small entries were far rougher."}, "notes": ["The response has local fields but no excitons, and keeps r²SCAN's own gap, which is about 3.8 eV on its k-mesh, though a mesh can miss the band edges.", "d is half of χ⁽²⁾, in Voigt's notation with x along a and z along c. Symmetry, and Kleinman's at low frequency, gives the entries that aren't listed, and all change sign in the inverted crystal.", "A powder's d is Kurtz and Perry's root mean square over orientations, which ignores phase matching. The largest d is a size, without its sign.", "The tests that give the known error had no compound of Sm.", "The values leave out spin–orbit coupling.", "The remaining notes are on the crystal's structure and ground state.", "Sm is calculated as trivalent, with its 4f electrons held in the core, so their moment and levels are left out. Its PAW file is pslibrary's, regenerated with an added f projector that was set by agreement with VASP.", "Sm's empty 4f level may really lie below the conduction band, and narrow the gap.", "The gap in r²SCAN is usually too narrow, unless a real 4f level lies inside it.", "The ground state's values with spin–orbit coupling are our DFT code's without it, plus the changes that VASP finds in r²SCAN, since our DFT code can't add it with our PAW files that hold 4f electrons in the core."], "values": {"powder_d_pm_per_V": 0.53, "largest_d_with_pump_and_harmonic_polarised_alike_pm_per_V": 1.26, "light_polarised_for_that_d": "along c", "d_pm_per_V": {"d33": -1.26, "d31": 0.31}, "refractive_indices_for_light_polarised": {"across c": 2.029, "along c": 2.052}, "miller_ratio_pm_per_V": 0.017}, "structure": {"cell": {"a": 8.602, "c": 5.457}, "sites": [["Sm", "6c", 0.0838, 0.3584, 0], ["W", "2b", "1/3", "2/3", 0.4583], ["B", "2a", 0, 0, 0.3409], ["O", "6c", 0.048, 0.1778, 0.3496], ["O", "6c", 0.1366, 0.6204, 0.229], ["O", "6c", 0.1992, 0.73, 0.6631]], "relaxed_in": "r²SCAN", "starting_structure": "a calculated one from the Materials Project"}, "ground_state": {"method": "r²SCAN", "program": "our DFT code", "energy_above_hull_meV_per_atom": 0, "magnetic_order_without_4f_moments": "none"}, "notes_on_the_results": {"notes": ["Miller's ratio is the powder's d over the cube of the mean linear susceptibility. The run bounds its own numerical error at 0.01 pm/V in an entry of d."]}, "run_times": {"this_property": ["Our DFT code, r²SCAN DFPT Raman tensors and χ⁽²⁾ with their ground state (28 atoms, 12 k-points, 96-point k-mesh for the field's response in a reduced basis): 39 min on 16 vCPUs (Intel Xeon)."]}}